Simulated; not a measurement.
{"formula": "Zr2Mo3Cr", "space_group": "R-3m", "property": "magnetocrystalline anisotropy and orbital moments", "method": {"name": "r²SCAN with spin–orbit coupling, in the projected form, by second variation, summed by tetrahedra", "program": "dft", "known_error": "On 20 ferromagnetic metals in our tests, given their measured structures and orders, it had the measured easy direction for 16 and the anisotropy constant within a factor of two for 10, but another order can reverse its sign. r²SCAN has no unique form for spins that can tilt. On 60 random magnets with small cells, in the DFT code but with smearing, older PAW data and coarser k-meshes, the spin–orbit part in its multicollinear form, which we trust less, differed from the projected form's by a median of 21%, and had the other sign for 6. In the projected form, second variation came within 10% of self-consistent runs for 56 of the 58 of those that had both."}, "notes": ["The anisotropy is for 0 K, and includes the dipolar energy. We haven't tested the orbital moments against measurements.", "The remaining notes are on the crystal's structure and ground state.", "r²SCAN puts the magnetic metals Cr, Fe and Co too low in energy beside many of their compounds, so one that has been made can seem unstable, most of all where that element is among its competing phases.", "r²SCAN can give a metal moments that are too large, or that the real one lacks, and can choose the wrong order."], "values": {"anisotropy_constant_MJ_per_m3": 0.24, "anisotropy_energy_meV_per_magnetic_atom": 0.16, "easy_axis": "c", "direction_is_clear_of_the_k_point_error": true, "orbital_moments_μB": {"spins along c": {"Zr": -0.012, "Cr": -0.037}, "spins along a": {"Zr": -0.01, "Cr": -0.039}}}, "structure": {"cell": {"a": 5.25, "c": 13.356}, "sites": [["Zr", "6c", 0, 0, 0.3753], ["Mo", "9d", 0.5, 0, 0.5], ["Cr", "3a", 0, 0, 0]], "relaxed_in": "r²SCAN", "starting_structure": "a calculated one from the Alexandria database"}, "ground_state": {"method": "r²SCAN", "program": "dft", "energy_above_hull_meV_per_atom": 35, "magnetic_order": "antiferromagnetic"}, "notes_on_the_results": {"notes": ["In the calculated order, spins are parallel out to 5.25 Å, and opposed in all of the Cr–Cr pairs at 5.39 Å and in all at 7.52 Å. The real crystal's pattern can be another.", "Spin–orbit coupling is added to the collinear state by second variation. In r²SCAN the spin moments within atomic spheres are Zr ±0.22, Cr ±2.31 μB.", "The easy axis is c. Spins at right angles to it, along a, cost 0.156 meV per magnetic atom more, so K = 0.235 MJ/m³, to within about 0.007 from the k-points and how they are summed.", "In meV per magnetic atom, the energy along a less that along c is made of +0.156 from spin–orbit coupling in second variation with smearing, +0.001 from removing the smearing and −0.001 from the dipolar fields between the atoms (without a sample's shape). Half the change in each element's spin–orbit energy is Zr +0.122, Mo −0.008, Cr +0.042. That splits what two elements cause together equally between them, and would add up to the first part if second order were exact.", "Orbital moments are means over a site's atoms, projected on orthogonalised (Löwdin) atomic orbitals, in second variation, and positive where parallel to the atom's spin.", "The dipolar part is summed over the spin density of the run without spin–orbit coupling. It leaves out each atom's field on itself, taking an atom to be all the points that lie nearest to it. With touching spheres as the atoms, it would be −0.003 meV per magnetic atom, in place of −0.001.", "In its projected form, r²SCAN sees the spin density only along the direction that is being tested, so a tilt of the spins away from that direction has no exchange field.", "The finest k-mesh has 1,568 points. The directions' energies are summed on it by tetrahedra, which have no smearing but converge more slowly with the k-mesh. The density, the spin and orbital moments and the elements' shares have a Gaussian smearing of 0.1 eV. The PAW data and the cutoff, of 528 eV, are the defaults of the DFT code."]}, "run_times": {"this_property": ["r²SCAN single point (12 atoms, 196 k-points, spin-polarised): 20 s on 4 vCPUs (Intel Xeon).", "NumPy and SciPy, dipolar sum over the spin density: 6 s on 4 vCPUs (Intel Xeon).", "r²SCAN single point with force-theorem magnetic anisotropy, continued from the converged state (12 atoms, 196 k-points, 1,568-point k-mesh for the non-self-consistent bands, spin-polarised): 3.0 min on 4 vCPUs (Intel Xeon).", "Together these used 14 vCPU-minutes."]}}